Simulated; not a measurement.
{"property": "how strain changes a hop's barrier", "host": "wurtzite ZnO", "formula": "ZnO", "defect": "S on a site of O paired with a vacancy of O", "symbol": "S_O–v_O", "method": "Plane-wave PAW DFT, in a supercell of 140 sites with one k-point away from Γ, Gaussian smearing of 0.01 eV and no symmetry, at 0 K and without vibrations, dispersion or spin–orbit coupling. The starts are the lowest form and the highest saddle of the lowest path for long-range travel that a search with elastic bands had found in r²SCAN, without strain and with an older build. That path keeps the vacancy within 4.6 Å of the guest. r²SCAN relaxed the atoms to 0.005 eV/Å without strain, and to 0.01 at each strain of the series. The saddle, to twice those forces, came from a minimum-mode search that tested its curvature and order once but not its ends, and was mostly followed by relaxations across that mode and our own Newton steps along it. HSE06 and PBEsol each moved the atoms again, without strain. Each method has its own lattice and elastic constants, and its cutoff's middle is 570 eV in r²SCAN, 510 eV in HSE06 and 510 eV in PBEsol. Each relaxed cell was searched for lower electronic states. A strained one starts from the unstrained structure and magnetic order, so another form may come lower under strain. Dipoles come from the stress less the perfect supercell's, averaged over the defect's own symmetry. Charged formation energies have Kumagai and Oba's correction, with r²SCAN's static permittivity and its slope in the strain. Their dipoles take the band edge's own slope, in place of the program's estimated offset. A barrier is a plain difference of energies.", "known_error": "This kind missed its check against measurements. The main methods missed five measured migration volumes, all small, by 93% of their mean size on average. Only one was in a host with a gap, germanium, where r²SCAN has the right sign but over twice the size. No saddle's anisotropy was checked. A migration volume can depend on the supercell's size, mostly in oxides and Ge. In r²SCAN a larger supercell changed 13 of 77 migration volumes by over 10% and 0.5 Å³, with a median of 19% among those. Ten of them were among the 32 in oxides, and two among the five in Ge.", "definitions": "Strain and stress are positive in tension. The conventional cell's a lies along x and its b in the plane of x and y, and tensors are listed as xx, yy, zz, yz, xz and xy. The elastic dipole is minus the formation energy's slope in the strain, with the atoms' chemical potentials fixed. The relaxation volume is that energy's slope in the pressure, where 1 Å³ is 6.24 meV/GPa. It's the crystal's change of volume at a fixed number of sites. An atom's listed neighbours are only its nearest, and may leave out bonds that are over about a tenth longer. So these volumes and the series leave out the new site that a vacancy's atom may take elsewhere, which its formation volume and enthalpy would include. A charged defect's values depend on where its electrons go, and have the Fermi level tied to the valence band's top unless they name the conduction band. Where a strain splits either edge, dipoles and slopes take its mean. The barrier is the saddle's energy over the lowest form's, which needn't lie beside it, and leaves out the defect's formation. The migration dipole is the saddle's less the mean over the lowest form's orientations, and a positive migration volume means that pressure raises the barrier. Under biaxial strain the crystal is a film on the named plane with a free face, and under uniaxial stress a bar along the named direction with free sides, both by linear elasticity. Slopes are for the printed orientation under each equivalent plane or direction. The series takes at each sign the one that lowers the energy most, as if the defect could turn, and does so for the form and the saddle separately, so it gives the easiest copy of this hop, which needn't be enough for long-range travel. The barrier's slopes hold only while a strain splits the lowest form's orientations by less than kT.", "notes": ["Another form lay within 0.15 eV of the lowest, and could fall below it under strain.", "Another path's top lay within 0.15 eV of this saddle, and could come lower under strain.", "This charge needn't be the stable one at a given Fermi level.", "Without strain, one such path runs only within one plane, or any equivalent one, and the search found none as low that spreads further."], "host_crystal": {"space_group": "P6_3mc", "a_b_c_Å": {"r²SCAN": [3.236, 3.236, 5.211], "HSE06": [3.249, 3.249, 5.221], "PBEsol": [3.23, 3.23, 5.213]}, "volume_per_atom_Å3": {"r²SCAN": 11.81, "HSE06": 11.94, "PBEsol": 11.77}, "bulk_modulus_GPa": {"r²SCAN": 150, "HSE06": 145, "PBEsol": 145}, "elastic_constants_in_r²SCAN_GPa": {"C11": 210, "C12": 130, "C13": 113, "C33": 222, "C44": 38, "C66": 40}, "band_gap_eV": {"r²SCAN": 1.26, "HSE06": 2.52, "PBEsol": 0.72}, "gap_under_pressure_meV_per_GPa": {"r²SCAN": 10.3, "HSE06": 16.1, "PBEsol": 9.9}}, "lowest_form": {"charge": 2, "net_spin_μB": 0, "structure_in_r²SCAN": {"point_group_within_0.1_Å": "m", "in_words": "One S has 4 Zn at 2.21 to 2.29 Å, and lies 0.23 Å from a site of O, which in the perfect crystal has 4 neighbours at a mean 1.97 Å. A site of O, which in the perfect crystal has 4 neighbours at a mean 1.97 Å, is empty, with 4 Zn at 2.37 to 2.50 Å from its middle. The host's other largest moves are Zn by 0.59 Å, Zn by 0.52 Å, Zn by 0.46 Å and Zn by 0.46 Å.", "nearest_atoms_Å": ["S -0.75 0.44 1.21", "Zn -1.28 0.74 -0.92", "Zn 1.03 -0.60 2.12", "Zn -2.62 -0.54 2.07", "Zn -0.85 2.55 2.08", "Zn 0.75 -2.75 -0.43", "Zn 2.73 0.72 -0.42", "Zn 0.73 -0.44 -3.71"]}, "Bader_charges_and_volumes_in_r²SCAN": "S -0.99 e and 23.8 Å³; the perfect host's O -1.29 e and 13.1 Å³; the perfect host's Zn +1.29 e and 10.5 Å³", "elastic_dipole_eV": {"r²SCAN": [25.8, 25.4, 20.5, -1.1, 1.9, -0.3], "HSE06": [25.6, 25.2, 19.8, -1.1, 1.9, -0.3], "PBEsol": [24.8, 24.4, 19.9, -1.0, 1.6, -0.3]}, "relaxation_volume_Å3": {"r²SCAN": 25.4, "HSE06": 25.9, "PBEsol": 25.3}, "relaxation_volume_with_the_Fermi_level_at_the_conduction_band_Å3": {"r²SCAN": 28.7, "HSE06": 31.1, "PBEsol": 28.5}}, "saddle": {"charge": 2, "net_spin_μB": 0, "structure_in_r²SCAN": {"point_group_within_0.1_Å": "1", "in_words": "One S has 4 Zn at 2.21 to 2.27 Å, and lies on a site of O, which in the perfect crystal has 4 neighbours at a mean 1.97 Å. One O lies between the sites, with 1 Zn at 1.86 Å and 1 Zn at 2.22 Å. A site of O, which in the perfect crystal has 4 neighbours at a mean 1.97 Å, is empty, with 3 Zn at 1.94 to 2.12 Å and 1 Zn at 2.41 Å from its middle. A site of O, which in the perfect crystal has 4 neighbours at a mean 1.97 Å, is empty, with 3 Zn at 2.04 to 2.14 Å and 1 Zn at 2.39 Å from its middle. The host's other largest moves are Zn by 0.44 Å, Zn by 0.42 Å, Zn by 0.32 Å and O by 0.31 Å.", "nearest_atoms_Å": ["O 0.32 0.25 0.47", "S -1.76 -0.38 -1.90", "Zn 1.70 -0.49 1.47", "Zn 0.15 -1.27 -1.21", "Zn -0.23 2.30 1.31", "Zn -1.72 -0.20 1.23", "Zn 1.39 1.38 -1.42", "Zn -3.57 -1.47 -1.16", "Zn -1.81 1.76 -1.22", "Zn -1.71 -0.38 -4.17", "Zn 3.49 2.61 1.46", "Zn -0.09 -3.62 1.48", "O -1.95 1.66 0.72"]}, "Bader_charges_and_volumes_in_r²SCAN": "S -0.98 e and 21.9 Å³; O -1.26 e and 14.3 Å³", "elastic_dipole_eV": {"r²SCAN": [23.1, 17.4, 18.0, -0.9, 1.2, -3.7], "HSE06": [23.7, 18.0, 18.3, -0.9, 1.1, -3.8], "PBEsol": [21.8, 16.7, 16.7, -0.9, 1.3, -3.4]}, "relaxation_volume_Å3": {"r²SCAN": 20.8, "HSE06": 22.0, "PBEsol": 20.3}, "relaxation_volume_with_the_Fermi_level_at_the_conduction_band_Å3": {"r²SCAN": 24.1, "HSE06": 27.2, "PBEsol": 23.4}}, "hop": {"largest_moves_between_its_ends": "O by (1.6, 2.9, -0.1) Å", "barrier_eV": {"r²SCAN": 1.49, "HSE06": 1.62, "PBEsol": 1.38}, "migration_dipole_eV": {"r²SCAN": [-2.5, -8.1, -2.5, -0.9, 1.2, -3.7], "HSE06": [-1.7, -7.4, -1.6, -0.9, 1.1, -3.8], "PBEsol": [-2.8, -7.9, -3.2, -0.9, 1.3, -3.4]}, "migration_volume_Å3": {"r²SCAN": -4.6, "HSE06": -3.9, "PBEsol": -5.1}, "slopes_of_the_barrier": {"meV_per_%_of_biaxial_strain": {"(0 0 1)": {"r²SCAN": 81, "HSE06": 77, "PBEsol": 74}}, "meV_per_%_of_strain_under_uniaxial_stress": {"[1 0 0]": {"r²SCAN": -20, "HSE06": -19, "PBEsol": -18}, "[1 1 0]": {"r²SCAN": 89, "HSE06": 89, "PBEsol": 82}, "[0 1 0]": {"r²SCAN": -4, "HSE06": -5, "PBEsol": -6}}}, "classical_rates_with_an_assumed_prefactor_of_1e13_per_s": {"at_400_°C": {"log10_of_hops_per_s": {"r²SCAN": 1.8, "HSE06": 0.8, "PBEsol": 2.6}, "factor_at_1_GPa_of_pressure": {"r²SCAN": 1.6, "HSE06": 1.5, "PBEsol": 1.7}, "range_of_the_methods_in_decades": 1.8}}}, "agreement_of_the_methods": "Each of the defect's volumes and slopes has 3 methods. Of the 8 that aren't close to zero, they agree on every sign, and their range is a median 8% of the largest size.", "series_in_r²SCAN": {"hydrostatic_pressure": {"volume_change_%": [-1.5, 0.0, 1.5], "pressure_GPa": [2.33, 0.0, -2.17], "lowest_form": {"mean_distance_from_S_to_its_4_nearest_Zn_Å": [2.251, 2.257, 2.265], "mean_distance_from_an_empty_site_of_O_to_its_neighbours_Å": [2.39, 2.433, 2.472]}, "saddle": {"mean_distance_from_S_to_its_4_nearest_Zn_Å": [2.235, 2.243, 2.25], "mean_distance_from_an_empty_site_of_O_to_its_neighbours_less_any_that_has_left_its_site_Å": [2.122, 2.148, 2.175]}, "barrier_eV": [1.425, 1.493, 1.555]}, "biaxial_strain_on_(0 0 1)": {"strain_%": [-2.0, -1.0, 0.0, 1.0, 2.0], "stress_GPa": [-4.6, -2.27, 0.0, 2.19, 4.27], "volume_change_per_unit_strain": 0.98, "lowest_form": {"mean_distance_from_S_to_its_4_nearest_Zn_Å": [2.245, 2.251, 2.257, 2.265, 2.274], "mean_distance_from_an_empty_site_of_O_to_its_neighbours_Å": [2.374, 2.404, 2.433, 2.461, 2.487]}, "saddle": {"mean_distance_from_S_to_its_4_nearest_Zn_Å": [2.232, 2.237, 2.243, 2.249, 2.257], "mean_distance_from_an_empty_site_of_O_to_its_neighbours_less_any_that_has_left_its_site_Å": [2.112, 2.13, 2.148, 2.167, 2.186]}, "barrier_eV": [1.326, 1.41, 1.493, 1.572, 1.648]}, "uniaxial_stress_along_[1 0 0]_unless_another_is_named": {"strain_%": [-1.0, 0.0, 1.0], "stress_GPa": [-1.21, 0.0, 1.18], "volume_change_per_unit_strain": 0.26, "lowest_form": {"direction": ["[1 1 0]", null, "[1 0 0]"], "mean_distance_from_S_to_its_4_nearest_Zn_Å": [2.256, 2.257, 2.259], "mean_distance_from_an_empty_site_of_O_to_its_neighbours_Å": [2.424, 2.433, 2.44]}, "saddle": {"direction": ["[1 1 0]", null, "[1 0 0]"], "mean_distance_from_S_to_its_4_nearest_Zn_Å": [2.241, 2.243, 2.245], "mean_distance_from_an_empty_site_of_O_to_its_neighbours_less_any_that_has_left_its_site_Å": [2.141, 2.148, 2.152]}, "barrier_eV": [1.41, 1.493, 1.472]}}, "run_times": ["r²SCAN relaxation and search for lower states of the perfect supercell, in the DFT code (140 atoms): 112 s on 8 vCPUs (AMD EPYC).", "r²SCAN relaxation and search for lower states, in the DFT code (139 atoms): 172 s on 8 vCPUs (Intel Xeon).", "r²SCAN relaxations and searches for lower states under strain of the perfect supercell, in the DFT code, 4 runs (140 atoms): 156 to 310 s each on 8 vCPUs (AMD EPYC).", "r²SCAN relaxations and searches for lower states under strain, in the DFT code (139 atoms): 2,231 s on 8 vCPUs (Intel Xeon).", "r²SCAN saddle search and search for lower states, in the DFT code (139 atoms): 704 s on 8 vCPUs (Intel Xeon).", "r²SCAN saddle searches and searches for lower states under strain, in the DFT code (139 atoms): 1,891 s on 8 vCPUs (AMD EPYC 9755).", "HSE06 relaxation and search for lower states of the perfect supercell, in the DFT code (140 atoms): 24 s on one H200.", "HSE06 relaxation and search for lower states, in the DFT code (139 atoms): 25 s on one H100.", "HSE06 saddle search and search for lower states, in the DFT code (139 atoms): 30 s on one H100.", "PBEsol relaxation and search for lower states of the perfect supercell, in the DFT code (140 atoms): 54 s on 8 vCPUs (AMD EPYC).", "PBEsol relaxation and search for lower states, in the DFT code (139 atoms): 114 s on 8 vCPUs (AMD EPYC 9755).", "PBEsol saddle search and search for lower states, in the DFT code (139 atoms): 195 s on 8 vCPUs (AMD EPYC 9755)."]}